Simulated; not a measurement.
{"formula": "K2SrCl4", "space_group": "Pbam", "property": "electric field gradients and quadrupole couplings", "method": {"name": "r²SCAN+rVV10", "program": "dft", "known_error": "In our tests on 74 crystals, 83 quadrupole couplings of various elements lay typically 10% from the measured ones, and within 25% four times in five, though small ones can be far off."}, "notes": ["The gradients are for atoms at rest. Vzz is the tensor's principal value of largest size. A coupling is the size of eQVzz/h, for the isotope's tabulated quadrupole moment Q (Stone, IAEA, INDC(NDS)-0833, 2021). A site's number counts its element's sites in the structure's order.", "The remaining notes are on the crystal's structure and ground state.", "The gap of a halide in r²SCAN+rVV10 is typically 25 to 35% too narrow, by our tests."], "values": {"sites": {"K": {"Vzz_1e21_V_per_m2": 1.1, "asymmetry": 0.55, "isotope": "39K", "quadrupole_coupling_size_MHz": 1.6, "highest_NQR_line_MHz": 0.841}, "Sr": {"Vzz_1e21_V_per_m2": 3.8, "asymmetry": 0.64, "isotope": "87Sr", "quadrupole_coupling_size_MHz": 28.1, "highest_NQR_line_MHz": 4.52}, "Cl1": {"Vzz_1e21_V_per_m2": -1.21, "asymmetry": 0.29, "Vzz_axis": "at 75° to its shortest bond (to Sr)", "isotope": "35Cl", "quadrupole_coupling_size_MHz": 2.39, "highest_NQR_line_MHz": 1.21}, "Cl2": {"Vzz_1e21_V_per_m2": -0.29, "asymmetry": 0.46, "Vzz_axis": "along a", "isotope": "35Cl", "quadrupole_coupling_size_MHz": 0.572, "highest_NQR_line_MHz": 0.296}}}, "structure": {"cell": {"a": 7.689, "b": 12.565, "c": 4.438}, "sites": [["K", "4g", 0.0786, 0.3165, 0], ["Sr", "2b", 0, 0, 0.5], ["Cl", "4g", 0.2336, 0.0474, 0], ["Cl", "4h", 0.1426, 0.7913, 0.5]], "relaxed_in": "r²SCAN+rVV10", "starting_structure": "a calculated one from the Alexandria database"}, "ground_state": {"method": "r²SCAN+rVV10", "program": "dft", "energy_above_hull_meV_per_atom": 18, "magnetic_order": "none"}, "notes_on_the_results": {"notes": ["By Löwdin's projections, Cl1's p orbital along the axis of Vzz holds 1.89 electrons, and the two across it 1.86 each on average; Cl2's p orbital along the axis of Vzz holds 1.90 electrons, and the two across it 1.90 each on average. These counts move charge from anions to cations, so they compare only between sites with like neighbours, and to about 0.03 electron. In our tests an imbalance of under 0.2 electron followed the gradient poorly.", "The remaining notes are on the crystal's structure and ground state.", "Another structure of this formula, one from the Materials Project in space group Cc, lies 7 meV per atom below the crystal."]}, "run_times": {"this_property": ["r²SCAN+rVV10 single point with electric field gradients (14 atoms, 135 k-points): 9 s on 16 vCPUs (AMD EPYC).", "r²SCAN+rVV10 single point (14 atoms, 135 k-points): 9 s on 16 vCPUs (Intel Xeon).", "Together these used 4.8 vCPU-minutes."]}}